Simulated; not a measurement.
{"material": "amorphous Sc₀.₇Zr₀.₃O₁N₀.₄₃ on Ge", "family": "amorphous insulators on silicon, germanium and other cubic channels", "design": {"channel": "Ge", "host": "Sc", "guest": "Zr", "share": 0.3, "nitrogen": 0.3}, "what": "one periodic stack of amorphous Sc₀.₇Zr₀.₃O₁N₀.₄₃ and Ge(001), with two interfaces", "formula": "Sc37Zr16Ge88N27O63", "method": "A stack is periodic, with two abrupt interfaces on Ge(001), and has no native oxide, interlayer, hydrogen or fixed charge. The insulator has just enough extra anions to take the electrons of the faces' cut bonds. The insulator was melted and quenched between the faces by the learned potential PET-MAD, with every mass set to 25 u, under restraints that keep the channel whole, its back bonds free of anions, the anions apart and the film unpolarised. Then r²SCAN relaxed it for up to about eight steps at one k-point, with the channel's inner planes held, and lined up the two sides by the potentials at their atoms. The insulator's edges are medians over 6 cells of the glass alone, which PET-MAD quenched and r²SCAN relaxed. They are from PBE0 with 1/ε∞ of exact exchange, in one snapshot of PET-MAD's zero-point and 300 K vibrations. The channel's edges are HSE06's at r²SCAN's lattice, with the valence edge raised as spin–orbit coupling raises r²SCAN's. The code is our DFT code, but for the channel's lattice and spin–orbit shift and the glass's ε∞, which are VASP's.", "check_against_measurements": {"summary": "This method failed its check, against internal photoemission from one group on 12 channels and photoemission from seven groups on silicon. Between channels, a change in the insulator's conduction edge over the channel's valence edge was 0.68 eV off (root mean square), where 0.5 was allowed and predicting no change gives 0.70. A change of insulator was 0.69 eV off for electrons, against 0.64, and 0.87 for holes, against 0.92. Without silica, both were about twice as far off as predicting no change. Against internal photoemission, the conduction edges of insulators other than silica lay 0.5 eV too low on silicon, on average, and 0.5 eV too high on germanium. Barriers for holes were 0.7 eV too high on average, and Al₂O₃'s and HfO₂'s on silicon 0.9 to 2.3 eV too high. Nine of the alloy channels weren't compared, SiGe among them. The channel's gap, which the barrier for electrons subtracts, is unchecked, as are the density, the permittivity and the bonds.", "properties": {}}, "caveats": ["The potential feels no long-range field, and it sets where the ions near the interface end up, and so the interface's dipole. Melting eight pairs again in r²SCAN moved their mean barriers by up to 0.7 eV, and the standard errors leave that out.", "A stack has a gap if r²SCAN gives it over 0.3 eV at its one k-point. The others are averaged in, and the mean is unsound if they are the majority.", "By our own rule, a cell is partly crystallised if its cations' strongest Bragg peak is over half a perfect crystal's. Glassy ones have 0.15 to 0.4 of it, and some lie between.", "The hybrid's gaps of these glasses can miss those of real films by about 2 eV either way. Silica's is 9.9 eV against a measured 8.9 (Afanas'ev and Stesmans, 2000)."], "this_stack": {"electron_barrier_ev": 1.878, "hole_barrier_ev": 1.39, "r2scan_gap_at_one_k_point_ev": 0.078}, "mean_of_all_stacks": {"electron_barrier_ev": 1.889, "hole_barrier_ev": 1.379, "percent_with_a_gap": 50.0}, "partly_crystallised": false, "strongest_bragg_peak_of_the_cations": 0.291, "mean_atom_of_the_channel_faces": {"bonds_to_insulator_anions": 1.75, "bonds_to_insulator_cations": 0.125, "bonds_along_the_face": 0.25, "share_with_under_four_bonds": 0.0}, "largest_force_left_ev_angstrom": 0.112, "quench_ps": 13.8, "structure_from_learned_potential": {"lattice_angstrom": [[11.361, 0.0, 0.0], [0.0, 11.361, 0.0], [0.0, 0.0, 31.229]], "sites_fractional": [["Ge", 0.0455, 0.0063, 0.4611], ["Ge", 0.2366, 0.2405, 0.4583], ["Ge", 0.0048, 0.5018, 0.4564], ["Ge", 0.3038, 0.7864, 0.4729], ["Ge", 0.508, 0.9921, 0.45], ["Ge", 0.7145, 0.1983, 0.4545], ["Ge", 0.541, 0.5229, 0.4471], ["Ge", 0.694, 0.6956, 0.4523], ["Ge", 0.1249, 0.3737, 0.4093], ["Ge", 0.3758, 0.1262, 0.4109], ["Ge", 0.1457, 0.8612, 0.4152], ["Ge", 0.3722, 0.6288, 0.4158], ["Ge", 0.6306, 0.362, 0.4073], ["Ge", 0.8819, 0.1082, 0.4146], ["Ge", 0.6283, 0.863, 0.4063], ["Ge", 0.8649, 0.6164, 0.4119], ["Ge", 0.9965, 0.2456, 0.3662], ["Ge", 0.2499, 0.9988, 0.3657], ["Ge", 0.0006, 0.7468, 0.3686], ["Ge", 0.2516, 0.5015, 0.3661], ["Ge", 0.4965, 0.2469, 0.3635], ["Ge", 0.7545, 0.9954, 0.3647], ["Ge", 0.4928, 0.7459, 0.3639], ["Ge", 0.7513, 0.4942, 0.3629], ["Ge", 0.125, 0.125, 0.3183], ["Ge", 0.375, 0.375, 0.3183], ["Ge", 0.125, 0.625, 0.3183], ["Ge", 0.375, 0.875, 0.3183], ["Ge", 0.625, 0.125, 0.3183], ["Ge", 0.875, 0.375, 0.3183], ["Ge", 0.625, 0.625, 0.3183], ["Ge", 0.875, 0.875, 0.3183], ["Ge", 0.0, 0.0, 0.2728], ["Ge", 0.25, 0.25, 0.2728], ["Ge", 0.0, 0.5, 0.2728], ["Ge", 0.25, 0.75, 0.2728], ["Ge", 0.5, 0.0, 0.2728], ["Ge", 0.75, 0.25, 0.2728], ["Ge", 0.5, 0.5, 0.2728], ["Ge", 0.75, 0.75, 0.2728], ["Ge", 0.125, 0.375, 0.2274], ["Ge", 0.375, 0.125, 0.2274], ["Ge", 0.125, 0.875, 0.2274], ["Ge", 0.375, 0.625, 0.2274], ["Ge", 0.625, 0.375, 0.2274], ["Ge", 0.875, 0.125, 0.2274], ["Ge", 0.625, 0.875, 0.2274], ["Ge", 0.875, 0.625, 0.2274], ["Ge", 0.0, 0.25, 0.1819], ["Ge", 0.25, 0.0, 0.1819], ["Ge", 0.0, 0.75, 0.1819], ["Ge", 0.25, 0.5, 0.1819], ["Ge", 0.5, 0.25, 0.1819], ["Ge", 0.75, 0.0, 0.1819], ["Ge", 0.5, 0.75, 0.1819], ["Ge", 0.75, 0.5, 0.1819], ["Ge", 0.125, 0.125, 0.1364], ["Ge", 0.375, 0.375, 0.1364], ["Ge", 0.125, 0.625, 0.1364], ["Ge", 0.375, 0.875, 0.1364], ["Ge", 0.625, 0.125, 0.1364], ["Ge", 0.875, 0.375, 0.1364], ["Ge", 0.625, 0.625, 0.1364], ["Ge", 0.875, 0.875, 0.1364], ["Ge", 0.0018, 0.0004, 0.0859], ["Ge", 0.2441, 0.259, 0.0897], ["Ge", 0.9984, 0.5056, 0.0904], ["Ge", 0.253, 0.754, 0.0877], ["Ge", 0.4996, 0.9955, 0.0906], ["Ge", 0.752, 0.2528, 0.0928], ["Ge", 0.4956, 0.5044, 0.0892], ["Ge", 0.7503, 0.757, 0.0881], ["Ge", 0.1212, 0.3899, 0.0412], ["Ge", 0.3752, 0.1296, 0.0508], ["Ge", 0.1343, 0.8773, 0.0374], ["Ge", 0.3814, 0.6342, 0.0387], ["Ge", 0.6389, 0.3881, 0.0496], ["Ge", 0.8743, 0.1413, 0.0434], ["Ge", 0.6211, 0.8767, 0.0398], ["Ge", 0.8886, 0.6411, 0.0435], ["Ge", 0.9564, 0.3063, 0.9968], ["Ge", 0.2635, 0.0223, 0.9969], ["Ge", 0.0363, 0.7269, 0.988], ["Ge", 0.2076, 0.5563, 0.9967], ["Ge", 0.5203, 0.2447, 0.0117], ["Ge", 0.7199, 0.0423, 0.0002], ["Ge", 0.5456, 0.7218, 0.9854], ["Ge", 0.758, 0.5159, 0.0012], ["Sc", 0.1318, 0.1777, 0.9081], ["O", 0.9252, 0.3923, 0.722], ["O", 0.4084, 0.0362, 0.6539], ["Zr", 0.9087, 0.2895, 0.5463], ["O", 0.1157, 0.8343, 0.6598], ["N", 0.5252, 0.0452, 0.8663], ["O", 0.786, 0.4434, 0.5614], ["Zr", 0.5264, 0.1377, 0.7026], ["Sc", 0.933, 0.0675, 0.821], ["Zr", 0.6557, 0.6556, 0.899], ["O", 0.6412, 0.2232, 0.6629], ["Zr", 0.032, 0.3583, 0.8022], ["O", 0.9756, 0.1904, 0.6461], ["Sc", 0.4637, 0.5762, 0.8285], ["N", 0.4852, 0.4912, 0.6741], ["N", 0.6206, 0.6728, 0.8315], ["O", 0.268, 0.0629, 0.8803], ["Sc", 0.5367, 0.0645, 0.797], ["Sc", 0.9624, 0.7877, 0.7687], ["Sc", 0.7316, 0.8237, 0.5576], ["Zr", 0.8448, 0.5388, 0.6999], ["O", 0.3877, 0.9753, 0.9675], ["O", 0.776, 0.2584, 0.8959], ["N", 0.7098, 0.7085, 0.5094], ["Sc", 0.9503, 0.6675, 0.8784], ["Sc", 0.2245, 0.9766, 0.6662], ["N", 0.6206, 0.1767, 0.7565], ["O", 0.3344, 0.8366, 0.699], ["O", 0.1881, 0.4589, 0.809], ["O", 0.038, 0.5306, 0.8981], ["N", 0.1604, 0.1091, 0.4769], ["Sc", 0.144, 0.4705, 0.5323], ["Sc", 0.557, 0.6196, 0.633], ["Sc", 0.4189, 0.8431, 0.7613], ["Zr", 0.2554, 0.6653, 0.7102], ["Zr", 0.6652, 0.3799, 0.8753], ["N", 0.5726, 0.7275, 0.6957], ["N", 0.0541, 0.3084, 0.8629], ["O", 0.5286, 0.5098, 0.8904], ["Zr", 0.1727, 0.9244, 0.8531], ["O", 0.7912, 0.0088, 0.8603], ["O", 0.0458, 0.9304, 0.5173], ["N", 0.3744, 0.6667, 0.7622], ["Sc", 0.6937, 0.8442, 0.7208], ["Zr", 0.3323, 0.3935, 0.6694], ["N", 0.863, 0.7567, 0.7117], ["Sc", 0.0946, 0.5076, 0.6308], ["Sc", 0.3115, 0.3682, 0.7711], ["Sc", 0.2925, 0.6605, 0.5867], ["O", 0.7509, 0.4851, 0.6479], ["O", 0.8706, 0.9319, 0.786], ["O", 0.1126, 0.6153, 0.5763], ["N", 0.0832, 0.603, 0.4901], ["Sc", 0.8428, 0.5747, 0.6003], ["O", 0.4651, 0.4535, 0.7835], ["Sc", 0.2348, 0.1071, 0.7646], ["Sc", 0.9369, 0.9914, 0.5728], ["O", 0.7873, 0.7854, 0.8868], ["Sc", 0.1843, 0.4527, 0.8755], ["N", 0.5334, 0.2334, 0.5716], ["N", 0.7826, 0.5241, 0.8823], ["O", 0.2496, 0.5831, 0.6477], ["O", 0.5259, 0.2756, 0.8962], ["N", 0.3075, 0.6011, 0.8589], ["N", 0.606, 0.0958, 0.4789], ["O", 0.7974, 0.9868, 0.5404], ["Sc", 0.4268, 0.8793, 0.5494], ["Zr", 0.7606, 0.5563, 0.8071], ["O", 0.0233, 0.0191, 0.8819], ["N", 0.8581, 0.4172, 0.9727], ["O", 0.1105, 0.0309, 0.8025], ["O", 0.043, 0.3912, 0.5822], ["N", 0.5008, 0.7595, 0.9292], ["Sc", 0.4141, 0.3982, 0.9259], ["O", 0.2756, 0.5244, 0.944], ["Sc", 0.0276, 0.2413, 0.7045], ["N", 0.7735, 0.0041, 0.9484], ["N", 0.7076, 0.5102, 0.7437], ["O", 0.776, 0.2034, 0.5911], ["Sc", 0.4205, 0.9324, 0.9092], ["O", 0.3841, 0.262, 0.7085], ["Sc", 0.3879, 0.1371, 0.6008], ["O", 0.0738, 0.768, 0.8382], ["O", 0.3089, 0.507, 0.558], ["O", 0.2011, 0.0719, 0.6102], ["Sc", 0.1156, 0.2331, 0.6117], ["Sc", 0.6512, 0.548, 0.5378], ["Sc", 0.1767, 0.0502, 0.5396], ["O", 0.9197, 0.7867, 0.5793], ["O", 0.8938, 0.227, 0.7947], ["O", 0.1461, 0.2666, 0.7594], ["O", 0.3589, 0.2061, 0.804], ["O", 0.988, 0.3842, 0.4973], ["O", 0.6217, 0.9748, 0.6866], ["Sc", 0.392, 0.1824, 0.8657], ["Sc", 0.9244, 0.3856, 0.9063], ["O", 0.8514, 0.1737, 0.7139], ["Zr", 0.4304, 0.3782, 0.5459], ["O", 0.6123, 0.1499, 0.9776], ["O", 0.8737, 0.9603, 0.6354], ["O", 0.2716, 0.8359, 0.8991], ["O", 0.7724, 0.2332, 0.5064], ["Sc", 0.6735, 0.1096, 0.9033], ["N", 0.9845, 0.7729, 0.9357], ["O", 0.1235, 0.7012, 0.7499], ["O", 0.2751, 0.3213, 0.5069], ["O", 0.4124, 0.0276, 0.751], ["O", 0.3133, 0.2978, 0.6091], ["O", 0.2834, 0.3082, 0.897], ["O", 0.6032, 0.8947, 0.7792], ["N", 0.4422, 0.7553, 0.6071], ["O", 0.1373, 0.353, 0.6633], ["O", 0.1708, 0.1041, 0.9645], ["O", 0.9302, 0.5009, 0.8042], ["Sc", 0.4825, 0.8646, 0.6599], ["O", 0.5881, 0.9488, 0.5659], ["O", 0.6998, 0.3753, 0.8143], ["O", 0.851, 0.7157, 0.8099], ["O", 0.1547, 0.082, 0.7074], ["O", 0.4337, 0.3415, 0.9819], ["O", 0.5479, 0.4786, 0.5866], ["O", 0.291, 0.8573, 0.8079], ["O", 0.0134, 0.2677, 0.9456], ["Sc", 0.2213, 0.6796, 0.8079], ["Zr", 0.5304, 0.5628, 0.7304], ["Sc", 0.8122, 0.1242, 0.6551], ["N", 0.9568, 0.6062, 0.6494], ["N", 0.662, 0.614, 0.9694], ["Sc", 0.7357, 0.85, 0.8258], ["Sc", 0.0717, 0.7395, 0.5324], ["Zr", 0.7629, 0.2863, 0.7551], ["Zr", 0.9504, 0.7956, 0.6531], ["Zr", 0.8885, 0.9214, 0.9128], ["O", 0.2678, 0.4805, 0.7221], ["N", 0.4347, 0.8786, 0.4819], ["O", 0.3534, 0.0383, 0.5498], ["N", 0.0224, 0.1538, 0.5575], ["Sc", 0.6553, 0.3358, 0.6116], ["N", 0.5279, 0.4623, 0.5006], ["Sc", 0.3325, 0.6797, 0.9145], ["O", 0.6987, 0.673, 0.5947], ["N", 0.2594, 0.7784, 0.5309], ["Zr", 0.6539, 0.1099, 0.5451]]}, "structure_after_r2scan": {"lattice_angstrom": [[11.361, 0.0, 0.0], [0.0, 11.361, 0.0], [0.0, 0.0, 31.229]], "sites_fractional": [["Ge", 0.0411, 0.0077, 0.4625], ["Ge", 0.2313, 0.2414, 0.4593], ["Ge", 0.9989, 0.5032, 0.4577], ["Ge", 0.2973, 0.7871, 0.4745], ["Ge", 0.5017, 0.9925, 0.4507], ["Ge", 0.7073, 0.1975, 0.4555], ["Ge", 0.5368, 0.5221, 0.4493], ["Ge", 0.686, 0.6951, 0.4546], ["Ge", 0.1218, 0.3764, 0.4098], ["Ge", 0.3714, 0.1281, 0.4104], ["Ge", 0.1403, 0.8618, 0.4152], ["Ge", 0.3701, 0.6281, 0.4153], ["Ge", 0.6261, 0.3629, 0.4078], ["Ge", 0.8767, 0.1107, 0.4148], ["Ge", 0.6257, 0.863, 0.4067], ["Ge", 0.8607, 0.6198, 0.4122], ["Ge", 0.9967, 0.2451, 0.3666], ["Ge", 0.2481, 0.9976, 0.3661], ["Ge", 0.9991, 0.746, 0.3683], ["Ge", 0.2501, 0.5016, 0.366], ["Ge", 0.4959, 0.2466, 0.3635], ["Ge", 0.7524, 0.9947, 0.3651], ["Ge", 0.4922, 0.7453, 0.3641], ["Ge", 0.7499, 0.4933, 0.3636], ["Ge", 0.125, 0.125, 0.3183], ["Ge", 0.375, 0.375, 0.3183], ["Ge", 0.125, 0.625, 0.3183], ["Ge", 0.375, 0.875, 0.3183], ["Ge", 0.625, 0.125, 0.3183], ["Ge", 0.875, 0.375, 0.3183], ["Ge", 0.625, 0.625, 0.3183], ["Ge", 0.875, 0.875, 0.3183], ["Ge", 0.0, 0.0, 0.2728], ["Ge", 0.25, 0.25, 0.2728], ["Ge", 0.0, 0.5, 0.2728], ["Ge", 0.25, 0.75, 0.2728], ["Ge", 0.5, 0.0, 0.2728], ["Ge", 0.75, 0.25, 0.2728], ["Ge", 0.5, 0.5, 0.2728], ["Ge", 0.75, 0.75, 0.2728], ["Ge", 0.125, 0.375, 0.2274], ["Ge", 0.375, 0.125, 0.2274], ["Ge", 0.125, 0.875, 0.2274], ["Ge", 0.375, 0.625, 0.2274], ["Ge", 0.625, 0.375, 0.2274], ["Ge", 0.875, 0.125, 0.2274], ["Ge", 0.625, 0.875, 0.2274], ["Ge", 0.875, 0.625, 0.2274], ["Ge", 0.0, 0.25, 0.1819], ["Ge", 0.25, 0.0, 0.1819], ["Ge", 0.0, 0.75, 0.1819], ["Ge", 0.25, 0.5, 0.1819], ["Ge", 0.5, 0.25, 0.1819], ["Ge", 0.75, 0.0, 0.1819], ["Ge", 0.5, 0.75, 0.1819], ["Ge", 0.75, 0.5, 0.1819], ["Ge", 0.125, 0.125, 0.1364], ["Ge", 0.375, 0.375, 0.1364], ["Ge", 0.125, 0.625, 0.1364], ["Ge", 0.375, 0.875, 0.1364], ["Ge", 0.625, 0.125, 0.1364], ["Ge", 0.875, 0.375, 0.1364], ["Ge", 0.625, 0.625, 0.1364], ["Ge", 0.875, 0.875, 0.1364], ["Ge", 0.0004, 1.0, 0.0864], ["Ge", 0.2423, 0.2593, 0.0905], ["Ge", 0.9963, 0.5054, 0.0908], ["Ge", 0.2508, 0.755, 0.088], ["Ge", 0.4973, 0.9963, 0.0911], ["Ge", 0.7527, 0.2518, 0.0934], ["Ge", 0.4931, 0.5062, 0.0904], ["Ge", 0.747, 0.7581, 0.0884], ["Ge", 0.116, 0.3855, 0.0418], ["Ge", 0.371, 0.1286, 0.0512], ["Ge", 0.1287, 0.8763, 0.0377], ["Ge", 0.3753, 0.6307, 0.0396], ["Ge", 0.6334, 0.385, 0.052], ["Ge", 0.87, 0.1364, 0.0434], ["Ge", 0.6142, 0.8745, 0.04], ["Ge", 0.8832, 0.6395, 0.0444], ["Ge", 0.9499, 0.3023, 0.9982], ["Ge", 0.2579, 0.0215, 0.9978], ["Ge", 0.0297, 0.7233, 0.9885], ["Ge", 0.201, 0.5511, 0.9985], ["Ge", 0.5156, 0.2448, 0.0126], ["Ge", 0.7129, 0.0389, 0.0011], ["Ge", 0.5347, 0.7168, 0.9867], ["Ge", 0.7482, 0.5118, 0.0026], ["Sc", 0.1207, 0.172, 0.9092], ["O", 0.9259, 0.3999, 0.7266], ["O", 0.3957, 0.0317, 0.6554], ["Zr", 0.8991, 0.2913, 0.5468], ["O", 0.0974, 0.841, 0.6598], ["N", 0.512, 0.0388, 0.8676], ["O", 0.7703, 0.4367, 0.562], ["Zr", 0.5124, 0.131, 0.7039], ["Sc", 0.9195, 0.0641, 0.822], ["Zr", 0.6412, 0.6508, 0.8996], ["O", 0.6269, 0.2164, 0.6637], ["Zr", 0.0168, 0.3564, 0.8032], ["O", 0.9666, 0.1854, 0.6473], ["Sc", 0.449, 0.5722, 0.829], ["N", 0.4769, 0.4864, 0.6755], ["N", 0.6089, 0.6664, 0.8329], ["O", 0.2556, 0.0557, 0.8818], ["Sc", 0.5241, 0.0567, 0.7983], ["Sc", 0.9498, 0.7837, 0.7698], ["Sc", 0.7282, 0.8239, 0.5602], ["Zr", 0.8369, 0.5396, 0.7029], ["O", 0.3814, 0.9755, 0.9679], ["O", 0.7646, 0.2529, 0.8975], ["N", 0.6985, 0.7106, 0.5114], ["Sc", 0.9362, 0.6557, 0.8778], ["Sc", 0.212, 0.9769, 0.6679], ["N", 0.6082, 0.1706, 0.7582], ["O", 0.3203, 0.8316, 0.701], ["O", 0.1745, 0.4564, 0.8102], ["O", 0.0255, 0.5235, 0.9008], ["N", 0.1553, 0.1106, 0.477], ["Sc", 0.131, 0.475, 0.5347], ["Sc", 0.5503, 0.617, 0.6349], ["Sc", 0.4033, 0.8391, 0.7635], ["Zr", 0.2457, 0.6596, 0.7127], ["Zr", 0.6527, 0.3737, 0.8774], ["N", 0.5611, 0.7205, 0.6973], ["N", 0.0429, 0.3015, 0.8638], ["O", 0.5157, 0.5042, 0.8917], ["Zr", 0.1573, 0.9179, 0.8547], ["O", 0.777, 0.0025, 0.8615], ["O", 0.0408, 0.9337, 0.5174], ["N", 0.3626, 0.6612, 0.7651], ["Sc", 0.6805, 0.8382, 0.7227], ["Zr", 0.3226, 0.3901, 0.6705], ["N", 0.8507, 0.7493, 0.713], ["Sc", 0.0853, 0.5088, 0.6329], ["Sc", 0.2968, 0.3638, 0.773], ["Sc", 0.2846, 0.6588, 0.5883], ["O", 0.7422, 0.476, 0.6507], ["O", 0.8571, 0.9275, 0.7872], ["O", 0.1042, 0.6177, 0.5779], ["N", 0.0713, 0.6069, 0.492], ["Sc", 0.8305, 0.557, 0.6041], ["O", 0.452, 0.4474, 0.7851], ["Sc", 0.2201, 0.1036, 0.7667], ["Sc", 0.9288, 0.9942, 0.5755], ["O", 0.7755, 0.7774, 0.8876], ["Sc", 0.1713, 0.4465, 0.8768], ["N", 0.5235, 0.2309, 0.5725], ["N", 0.7691, 0.5187, 0.8844], ["O", 0.2412, 0.5831, 0.6493], ["O", 0.5142, 0.2688, 0.898], ["N", 0.294, 0.5964, 0.861], ["N", 0.5991, 0.0956, 0.4792], ["O", 0.7912, 0.9878, 0.5418], ["Sc", 0.4214, 0.8784, 0.551], ["Zr", 0.7479, 0.5502, 0.8096], ["O", 0.0106, 0.0134, 0.8838], ["N", 0.8482, 0.4118, 0.9752], ["O", 0.0955, 0.0258, 0.8042], ["O", 0.0246, 0.3959, 0.584], ["N", 0.4873, 0.7529, 0.9308], ["Sc", 0.4028, 0.3928, 0.9265], ["O", 0.2648, 0.5173, 0.9459], ["Sc", 0.0177, 0.2439, 0.7058], ["N", 0.7612, 0.9982, 0.9491], ["N", 0.6977, 0.4993, 0.7459], ["O", 0.7667, 0.202, 0.592], ["Sc", 0.4051, 0.9277, 0.9096], ["O", 0.3731, 0.2565, 0.7081], ["Sc", 0.377, 0.1353, 0.603], ["O", 0.0581, 0.7612, 0.8392], ["O", 0.2965, 0.5053, 0.5591], ["O", 0.1905, 0.0733, 0.6114], ["Sc", 0.1041, 0.2331, 0.6129], ["Sc", 0.6409, 0.5493, 0.5404], ["Sc", 0.1691, 0.0535, 0.5409], ["O", 0.9186, 0.7987, 0.5791], ["O", 0.8802, 0.2237, 0.7961], ["O", 0.1333, 0.264, 0.7612], ["O", 0.3436, 0.2027, 0.8057], ["O", 0.9801, 0.386, 0.498], ["O", 0.605, 0.9672, 0.689], ["Sc", 0.379, 0.1765, 0.8669], ["Sc", 0.9134, 0.3781, 0.9064], ["O", 0.8401, 0.1826, 0.7142], ["Zr", 0.4196, 0.377, 0.5478], ["O", 0.6073, 0.149, 0.9798], ["O", 0.8542, 0.959, 0.6367], ["O", 0.2558, 0.8301, 0.9011], ["O", 0.7643, 0.2318, 0.5071], ["Sc", 0.661, 0.1038, 0.9037], ["N", 0.973, 0.767, 0.9372], ["O", 0.1112, 0.6958, 0.7508], ["O", 0.2707, 0.3192, 0.5074], ["O", 0.3992, 0.0241, 0.7525], ["O", 0.3037, 0.2978, 0.6091], ["O", 0.2704, 0.3016, 0.8986], ["O", 0.589, 0.8872, 0.781], ["N", 0.4354, 0.7532, 0.6079], ["O", 0.1271, 0.3521, 0.6642], ["O", 0.1635, 0.1054, 0.967], ["O", 0.9214, 0.5019, 0.8129], ["Sc", 0.4681, 0.8596, 0.6623], ["O", 0.5825, 0.9473, 0.5661], ["O", 0.6875, 0.3688, 0.8167], ["O", 0.835, 0.7105, 0.8093], ["O", 0.1438, 0.0831, 0.709], ["O", 0.4301, 0.3428, 0.9833], ["O", 0.5369, 0.4771, 0.5883], ["O", 0.2758, 0.8527, 0.8098], ["O", 0.002, 0.263, 0.9467], ["Sc", 0.2048, 0.6733, 0.8098], ["Zr", 0.5201, 0.5556, 0.732], ["Sc", 0.8009, 0.1252, 0.6565], ["N", 0.9458, 0.6046, 0.6506], ["N", 0.6513, 0.6088, 0.9715], ["Sc", 0.7228, 0.8445, 0.8266], ["Sc", 0.0634, 0.7429, 0.5344], ["Zr", 0.7455, 0.2845, 0.757], ["Zr", 0.9349, 0.7949, 0.6535], ["Zr", 0.8754, 0.9143, 0.9133], ["O", 0.2596, 0.4755, 0.7234], ["N", 0.4259, 0.882, 0.4823], ["O", 0.3446, 0.0356, 0.5521], ["N", 0.0157, 0.1568, 0.5577], ["Sc", 0.6427, 0.332, 0.6135], ["N", 0.5188, 0.4639, 0.5025], ["Sc", 0.3179, 0.6747, 0.9166], ["O", 0.6962, 0.6695, 0.5966], ["N", 0.2535, 0.7773, 0.5317], ["Zr", 0.6473, 0.1088, 0.5465]]}, "definitions": "The barrier for holes is the channel's valence edge less the insulator's, and that for electrons is the insulator's conduction edge less the channel's. By our own rule, the glass's valence edge passes over one filled level for every 20 anions, which in oxides usually puts it 0.2 to 0.7 eV under the highest, and with nitrogen can put it further. Its conduction edge passes over up to as many empty levels that are spread over fewer than ten atoms.", "run_times": ["r²SCAN and HSE06 on the channel's crystal in our DFT code (8 atoms): 44 s on 16 vCPUs (Intel Xeon).", "melt, quench and vibrations of the glass with PET-MAD, 6 runs (107 atoms): 823 to 3,523 s each on 4 vCPUs (AMD EPYC, Intel Xeon).", "r²SCAN relaxation of the glass in our DFT code, 6 runs (107 atoms): 228 to 383 s each on 16 vCPUs (AMD EPYC, Intel Xeon).", "levels of the glass in our DFT code, once with HSE06 and twice with dielectric-dependent PBE0, 6 runs (107 atoms): 353 to 442 s each on 16 vCPUs (AMD EPYC, Intel Xeon).", "melt and quench of the insulator on the channel with PET-MAD, 10 runs (231 atoms): 633 to 2,137 s each on 16 vCPUs (AMD EPYC, Intel Xeon).", "r²SCAN relaxation of the stack in our DFT code, 10 runs (231 atoms): 334 to 1,111 s each on 16 vCPUs (AMD EPYC, Intel Xeon)."]}